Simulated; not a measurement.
{"formula": "CsTmZnTe3", "space_group": "Cmcm", "property": "point defect", "of": {"defect": "F on Te's site", "site": ["Te", "8f", 0, 0.3784, 0.5547]}, "method": {"name": "HSE06 supercell at one k-point, with the atoms held where r²SCAN+rVV10 left them after a search in PBEsol, and corrected for its size", "program": "VASP 6.6.1, with our DFT code for the band gap and the permittivities, and pydefect 0.10.1 for the correction", "known_error": "Twenty donors' levels were 0.13 eV from measured ones on average, but the eight deeper than 0.1 eV were 0.3 off and the worst 1.2."}, "notes": ["Charges from +1 to −1 were calculated, in a supercell of 48 atoms whose images lie 10.6 Å apart. There, at one mean-value k-point, away from Γ, VASP relaxed twelve defect structures with PBEsol, and then, with r²SCAN+rVV10, the best at each charge that the defect held. A relaxation stops, often at its first step in the second functional, once it is predicted to gain under 4 meV more in the first or 8 meV in the second, and that gain is counted. One that runs out of steps may have up to 50 meV left. The size correction (after Kumagai and Oba) uses a static permittivity of 7.1 to 13.5 by axis. Of two sites it is on the one that is lowest at a charge of +1, by 0.66 eV in PBEsol. Its other charges were started only there, and on another site its levels may differ.", "Only the nearest neighbours are listed, so longer bonds may be left out.", "The remaining notes are on the crystal's structure and ground state.", "Tm is calculated as trivalent, with its 4f electrons held in the core, so their moment and levels are left out. Its PAW file is pslibrary's, regenerated with an added f projector that was set by agreement with VASP.", "Tm's empty 4f level may really lie below the conduction band, and narrow the gap.", "The gap in r²SCAN+rVV10 is typically 20 to 30% too narrow, by our tests.", "With spin–orbit coupling a gap in r²SCAN+rVV10 is usually too narrow, so it needn't be nearer the real one than the gap without.", "The ground state's values with spin–orbit coupling are our DFT code's without it, plus the changes that VASP finds in r²SCAN, since our DFT code can't add it with our PAW files that hold 4f electrons in the core."], "caution": "The crystal's structure or ground state is in some doubt; see the notes after the results.", "values": {"host_band_gap_eV": 2.09, "stable_charges": [1, -1], "transition_levels": [{"charges": "+1/-1", "above_valence_band_eV": 1.5, "below_conduction_band_eV": 0.59}]}, "structure": {"cell": {"a": 4.346, "b": 16.742, "c": 11.509}, "sites": [["Cs", "4c", 0, 0.2549, 0.25], ["Tm", "4a", 0, 0, 0], ["Zn", "4c", 0, 0.5401, 0.25], ["Te", "4c", 0, 0.9419, 0.25], ["Te", "8f", 0, 0.3784, 0.5547]], "relaxed_in": "r²SCAN+rVV10", "starting_structure": "a measured one from the Crystallography Open Database"}, "ground_state": {"method": "r²SCAN+rVV10", "program": "our DFT code", "energy_above_hull_meV_per_atom": 0, "magnetic_order_without_4f_moments": "none"}, "notes_on_the_results": {"notes": ["VASP then ran HSE06 on three of the defect's structures and on the perfect cell, with the atoms held. Those are the states that were stable in r²SCAN or might become so, and the hybrid hasn't tested any other charge. The valence-band top is the perfect cell's highest level, moved by r²SCAN's step from its k-point to the true top, and the gap of 2.1 eV is HSE06's by our DFT code. These values leave out spin–orbit coupling, which narrows the ground state's gap by 0.24 eV. The 4f electrons of Tm are held in the core, so any band edge, level or trapping that they would bring is left out.", "As the Fermi level rises through the gap, the defect's charge goes from +1 to −1. (+1/−1) lies 1.50 eV above the valence-band top and 0.59 eV below the conduction-band bottom. It takes more than one electron at once (negative U), and there the charge 0 lies 0.17 eV higher.", "Counting from the valence-band top, the study from r²SCAN+rVV10's energies, in the same gap, has (+1/−1) at 1.35 eV.", "At a charge of +1, it has 2 Tm at 2.19 Å, where Te had 1 Zn at 2.63 Å and 2 Tm at 3.04 Å (of which 1 Zn is now 3.57 Å away), and lies 1.2 Å off the site, and one Zn atom has moved 1.2 Å away from the defect's site. At a charge of −1, it has 2 Tm at 2.20 Å, where Te had 1 Zn at 2.63 Å and 2 Tm at 3.04 Å (of which 1 Zn is now 3.12 Å away), and lies 1.4 Å off the site.", "The remaining notes are on the crystal's structure and ground state.", "The ground state's band edges weren't searched for again with spin–orbit coupling, so its gap with that may be too wide."]}, "run_times": {"this_property": ["Our DFT code, r²SCAN single point, 2 runs (12 atoms): 7 s (24 k-points) and 13 s (120 k-points) on 4 vCPUs (AMD EPYC).", "Our DFT code, r²SCAN single point with band energies (12 atoms, 24 k-points, bands at 49 k-points): 9 s on 16 vCPUs (Intel Xeon).", "Our DFT code, r²SCAN single point with band energies, 2 runs (12 atoms): 7 s (24 k-points, bands at 8 k-points) and 18 s (81 k-points, bands at 4 k-points) on 4 vCPUs.", "Our DFT code, HSE06 single point with band energies (12 atoms, 24 k-points, bands at 1 k-point): 2.1 min on 16 vCPUs (Intel Xeon).", "Our DFT code, r²SCAN DFPT Γ-point phonons, permittivity and Born charges with their ground state (12 atoms, 48 k-points, 768-point k-mesh for the field's response in a reduced basis): 4.2 min on one H100 GPU.", "pydefect, finite-size charge corrections, 13 runs: 2 to 4 s each on 4 vCPUs, summing to 31 s.", "Its runs, timed or not, include those on the perfect crystal, and the semilocal search for the defect's structures."]}}